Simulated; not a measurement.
{"formula": "C10H15NO2S", "space_group": "P2_1", "property": "effective masses", "method": {"name": "r²SCAN+rVV10 without spin–orbit coupling or phonons, as the bare bands' conductivity masses, averaged over each edge's carriers at 300 K", "program": "The DFT code and BoltzTraP2 26.3.1"}, "notes": ["A carrier's mass is the harmonic mean over directions.", "The distance to the next band is the least at one k-point, among the states within 0.1 eV of the edge.", "A density-of-states mass gives the effective density of states at 300 K, and can lie under the conductivity mass where a band isn't parabolic.", "Values are capped at 50 mₑ. A heavier mass is only rough, and the interpolation's noise can make it far too light.", "Coordinates of k are in the reciprocal axes of the conventional cell.", "The remaining notes are on the crystal's structure and ground state.", "In a crystal of molecules, the gap in r²SCAN+rVV10 was typically 35 to 45% narrower than by G₀W₀ in our tests."], "caution": "Some of these results are doubtful; see the notes after them.", "values": {"electron_mass_mₑ": 27, "electron_masses_by_direction_mₑ": {"along b": 16, "along c": 24, "normal to the bc plane": "over 50"}, "electron_density_of_states_mass_mₑ": 20, "effective_density_of_conduction_states_at_300_K_per_cm3": 2.3e+21, "conduction_bottom_at": "near k = (0, 0.21, 0)", "distance_to_the_next_conduction_band_eV": 0.0, "hole_mass_mₑ": 6.9, "hole_masses_by_direction_mₑ": {"at 6° from the normal to the ab plane": 3.0, "at 6° from a": 16, "along b": 23}, "hole_density_of_states_mass_mₑ": 12, "effective_density_of_valence_states_at_300_K_per_cm3": 9.8e+20, "valence_top_at": "zone-boundary point k = (0.5, 0.5, −0.5)", "distance_to_the_next_valence_band_eV": 0.0}, "structure": {"cell": {"a": 7.867, "b": 7.268, "c": 8.736, "beta": 94.41}, "sites": [["C", "2a", 0.0147, -0.008, 0.2838], ["C", "2a", 0.1021, 0.5313, 0.8631], ["C", "2a", 0.1113, 0.5, 0.5971], ["C", "2a", 0.1485, 0.7369, 0.8577], ["C", "2a", 0.2555, 0.226, 0.808], ["C", "2a", 0.272, 0.4341, 0.8294], ["C", "2a", 0.2699, 0.7457, 0.7265], ["C", "2a", 0.2841, 0.5411, 0.6763], ["C", "2a", 0.4222, 0.4727, 0.9454], ["C", "2a", 0.414, 0.4935, 0.5643], ["H", "2a", 0.0489, 0.4876, 0.9687], ["H", "2a", 0.0352, 0.8213, 0.8324], ["H", "2a", 0.0746, 0.8563, 0.2845], ["H", "2a", 0.117, 0.0926, 0.3047], ["H", "2a", 0.1583, 0.1843, 0.7187], ["H", "2a", 0.2112, 0.7833, 0.9666], ["H", "2a", 0.2236, 0.1627, 0.9157], ["H", "2a", 0.2203, 0.8327, 0.6313], ["H", "2a", 0.3773, 0.1673, 0.7799], ["H", "2a", 0.4024, 0.404, 0.0536], ["H", "2a", 0.3966, 0.7953, 0.7655], ["H", "2a", 0.4411, 0.6183, 0.9698], ["H", "2a", 0.4706, 0.358, 0.5855], ["H", "2a", 0.5146, 0.595, 0.5558], ["H", "2a", 0.4606, 0.9192, 0.0979], ["O", "2a", 0.3004, 0.6527, 0.2976], ["O", "2a", 0.3125, 0.3137, 0.3021], ["N", "2a", 0.0921, 0.4735, 0.4517], ["S", "2a", 0.2856, 0.4837, 0.3825]], "relaxed_in": "r²SCAN+rVV10", "starting_structure": "a measured one from the Crystallography Open Database"}, "ground_state": {"method": "r²SCAN+rVV10", "program": "dft", "energy_above_hull_meV_per_atom": 166, "magnetic_order": "none"}, "notes_on_the_results": {"notes": ["Electrons, whose edge lies at a point near k = (0, 0.21, 0): 16.3 mₑ along b, 24.1 along c and 110 normal to the bc plane, with a harmonic mean of 26.7. Their density-of-states mass, with all bands and valleys, is 20.4 mₑ. At the edge's own wavevector, the next band lies 0.11 eV higher. Among the states within 0.1 eV of the edge, that vertical distance falls to zero.", "Two bands meet at the valence top, to within 5 meV.", "HSE06 puts the valence top at zone-boundary point k = (0.5, 0, −0.5), so the holes' masses may differ from these.", "The remaining notes are on the crystal's structure and ground state.", "Its volume ends 8% smaller and its cell's b ends 6% shorter than in the measured structure from which it began. The calculation leaves out thermal and zero-point expansion."], "on_the_method": {"known_error": "We have no test on crystals of molecules or on bands as narrow as its electrons' and holes', whose masses depend strongly on the functional, and whose real carriers often hop as small polarons."}}, "run_times": {"this_property": ["r²SCAN+rVV10 single point with band energies, 6 runs (58 atoms, 24 k-points): from 11 s (bands at 2 k-points) to 76 s (bands at 260 k-points) on 16 vCPUs, summing to 5.0 min.", "BoltzTraP2, band interpolation and Boltzmann transport (58 atoms, 7 bands, 534 irreducible k-points): 4 s on 4 vCPUs (AMD EPYC).", "Together these used 80 vCPU-minutes."]}}